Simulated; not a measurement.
{"step": "Ti(NH3)I2* → Ti(NH3)I* + I*", "face": "TiN(100)", "about": "Part of a network of reactions for the thermal atomic layer deposition of TiN on itself. The slab was cut from the crystal at rev-vdW-DF2's lattice (a = 4.230 Å), and is 6.4 Å thick, with its lowest 50% of atoms held and N and Ti outermost. In rev-vdW-DF2 it had the lowest surface energy of 6 endings with the film's own formula, of 6 low-index faces that aren't polar, each in its smallest cell. In rev-vdW-DF2's tests of this slab with Cl, CO and an adatom, a finer k-mesh than the energies' moved an energy of adsorption by up to 0.03 eV (1.4%), a wider cell (where the site was the same) by 0.010 eV (0.5%), and more held layers by 0.12 eV (6.2%), where the percentages are of those energies' mean size. Its low work function can bring the program's warning of density in the vacuum, but 7.5 Å more vacuum moved the energies of NH₃, NH₂ and Br by under 0.001 eV (0.1% of their binding). Vibrations are taken on a rigid slab, so by the reduced mass the stretch of a bond to one of its N, other than H's, can be a quarter or more too low.", "method": "Plane-wave PAW DFT in our DFT code. rev-vdW-DF2 made the structures and vibrations, from starts that learned potentials proposed, and r²SCAN+rVV10, optB88-vdW and RPBE are single points on those structures. optB88-vdW is close kin to rev-vdW-DF2, so their agreement shows little, and RPBE has no dispersion, so it binds large fragments too weakly. A star marks what is adsorbed. Each fragment is alone in its cell on a clean face, where a film that grows is crowded and rough. Energies are electronic, with no zero-point energy unless they say so. The slab is Ti48N48, with its lowest 48 atoms held, in a cell of 1.07 nm² by 25 Å, with a dipole correction. Its k-mesh is 2×2 shifted for structures and 3×3 for energies, which are extrapolated from a Gaussian smearing of 0.2 eV. Each energy had a search for lower electronic states. rev-vdW-DF2's also tested for a magnet, and the other methods have spin only where it found one. Wavenumbers are with the slab held still, so by the reduced mass the stretch of a bond to one of its atoms is too low, by up to about half where that atom is much the lighter. Reactants and products are each at their lowest found, and apart, from runs that aren't among those timed here. Atoms count as bonded within 1.22 times the sum of their covalent radii plus 0.1 Å, and hollows of different stacking aren't told apart.", "search": "The learned potential PET-MAD began 18 scans and 40 guesses with the bonds half made, and refined the lowest, which it also tried at 24 other places. Another learned potential climbed from 32 copies of the lowest tops. DFT tried 4 of the lowest paths, and a lower one may exist. Moves between sites and conformers are taken to be faster than the step. One calculator jumped between all these structures, which is the likely cause of any warning on its trajectory's energy.", "known_errors": ["Against 15 barriers of small molecules on Ru, Rh, Ir and NiAl, derived from measurements (three are those of functionals that match molecular beams, one of them RPBE), the mean absolute error was 0.41 eV (46% of the mean size) in rev-vdW-DF2, 0.50 (55%) in r²SCAN+rVV10, 0.35 (39%) in optB88-vdW and 0.16 (18%) in RPBE. On average rev-vdW-DF2 put the 7 from the gas 0.56 eV (77%) too low, the 5 splittings on the surface 0.29 eV (31%) too low and the 3 recombinations 0.28 eV (22%) too high. In rev-vdW-DF2, 29 differences between them of over 0.2 eV (0.87 on average) were 58% off, and 86% had the right sign. So rev-vdW-DF2 missed our pass mark (0.2 eV and 25%, with differences under 50% off and 85% right in sign). RPBE met it. Trends between faces are barely tested. No measured case had a halogen, a precursor or a large ligand, or was on Mo or a silicide.", "In all 26 whole reactions that were checked against tabulated enthalpies (of metal halides, carbonyls and RuO₄), all four methods put the way from the gaseous precursor to the film too far uphill, by a mean 1.6 to 1.9 eV a molecule (47% to 57% of the mean size). Their spread doesn't show this error, and how it's shared among the steps is unknown.", "A random 162 steps were searched again on PET-MAD alone, about three times as hard and from another seed. In rev-vdW-DF2 its top was over 0.1 eV lower (about 14% of a typical barrier) in 24, and that much higher in 11. Only 10 of the lower ones were converged saddles that lead to the products, and those were at most 0.5 eV lower.", "As a test of the program alone, VASP made r²SCAN+rVV10 single points on the same structures for 1099 steps of smaller fragments without spin. Its barriers differed from our DFT code's by a mean 0.004 eV (0.6% of their mean size), and by at most 0.03."], "outcome": "The top is a saddle that was converged on DFT's forces, with a negative curvature along its mode. DFT relaxations from its two sides gave the structures before and after it. Those could stop at 0.05 eV/Å, so either may be a shelf and no true minimum.", "top_above_the_reactants_eV": {"rev-vdW-DF2": 0.63, "r²SCAN+rVV10": 0.5, "optB88-vdW": 0.6, "RPBE": 0.5, "range": "0.13 eV, 23% of their mean size (0.13 eV without RPBE)"}, "reaction_energy_eV": {"rev-vdW-DF2": 0.86, "r²SCAN+rVV10": 0.79, "optB88-vdW": 0.83, "RPBE": 0.73, "range": "0.13 eV, 16% of their mean size (0.07 eV without RPBE)", "signs": "agree"}, "rates": {"about": "By transition-state theory, at kT/h over the highest in free energy of the top and the two sides, with no tunnelling, diffusion or count of equivalent paths. Where two fragments meet, a constant is per site, and is to be multiplied by both coverages. The adsorbate's atoms vibrate harmonically on a rigid slab, with imaginary modes and those under 50 cm⁻¹ raised to that, which understates the entropy of what is loosely bound.", "°C": [200, 300, 400], "forward": {"rev-vdW-DF2_zero_point_change_to_the_top_eV": -0.02, "rev-vdW-DF2_prefactor_over_the_top_at_300_°C_per_s": "3.8e+12", "log10_rate_constant_per_s": {"rev-vdW-DF2": [4.2, 5.8, 7.0], "r²SCAN+rVV10": [5.0, 6.5, 7.6], "optB88-vdW": [4.5, 6.1, 7.2], "RPBE": [5.6, 7.0, 8.0], "range": [1.4, 1.2, 1.0], "range_without_RPBE": [0.8, 0.7, 0.6]}}, "backward": "In every method its free energy only falls, so it's at the theory's ceiling of kT/h, about 1e13 per s."}, "in_rev-vdW-DF2": {"apart": {"Ti(NH3)I2*": "Ti to 1 N and 4 Ti; I to 1 Ti (×2)", "Ti(NH3)I*": "Ti to 1 N and 4 Ti; I to 1 Ti", "I*": "I to 1 Ti"}, "along_the_path": {"before": {"eV_against_the_top_on_the_structures_mesh": -0.52, "parting_Ti1–I2_Å": 2.74, "bonded": "Ti to 1 N and 4 Ti; I to 1 Ti (×2)"}, "top": {"eV_against_the_top_on_the_structures_mesh": 0.0, "parting_Ti1–I2_Å": 3.94, "bonded": "Ti to 1 N and 4 Ti; I to 1 Ti (×2)"}, "after": {"eV_against_the_top_on_the_structures_mesh": -0.07, "parting_Ti1–I2_Å": 4.77, "bonded": "Ti to 1 N and 4 Ti; I to 1 Ti (×2)"}}, "at_the_top": {"bonds_to_the_slab_Å": {"Ti1–N(s)": [1.93], "Ti1–Ti(s)": [2.83, 2.88, 3.13, 3.19], "I2–Ti(s)": [2.95], "I3–Ti(s)": [3.03]}, "own_bonds_Å": {"Ti1–I3": 2.71, "Ti1–N4": 2.24, "N4–H5": 1.04, "N4–H6": 1.03, "N4–H7": 1.02}, "bader_charge_e": -0.09, "bader_charges_e": {"Ti1": 1.16, "I2": -0.66, "I3": -0.62, "N4": -1.13, "H5": 0.4, "H6": 0.38, "H7": 0.38}, "work_function_eV": {"clean": 3.17, "with_it": 3.61}, "d_band_centre_of_the_bonded_atoms_when_clean_eV": 0.79, "moment_of_the_cell_μB": 1.69, "largest_move_of_a_slab_atom_Å": 0.12, "wavenumbers_cm-1": "35i 27 31 41 59 66 85 92 123 158 174 265 379 518 550 1186 1583 1592 3195 3377 3445", "structure_Å": "Ti1 0.00 0.00 1.93; I2 3.15 2.19 2.85; I3 0.12 -2.50 2.97; N4 -0.33 1.48 3.58; H5 0.51 2.07 3.57; H6 -0.39 1.06 4.51; H7 -1.15 2.08 3.47; Ti(s) -0.67 1.90 -0.13; Ti(s) 1.96 0.17 -0.11; Ti(s) -2.35 -0.69 -0.10; Ti(s) 0.21 -2.41 -0.06; N(s) -0.20 -0.25 0.03; Ti(s) 3.51 2.66 -0.04"}}, "notes": ["In rev-vdW-DF2, r²SCAN+rVV10, optB88-vdW, RPBE the top lies below the reactants or the products, so the barrier is only the rise to the higher of those."], "notes_on_the_results": {"doubts": ["The minimum just after the top lies 0.31 eV below the products apart, so the way back from there is that much higher."]}, "run_times": ["a search for a fragment's poses with the learned potential PET-MAD (103 atoms): 371 s on 16 vCPUs (AMD EPYC).", "a search for a step's saddles with the learned potential PET-MAD (103 atoms): 1,423 s on 16 vCPUs (AMD EPYC).", "rev-vdW-DF2 search for a saddle and its ends in our DFT code, with the learned potential PET-MAD choosing the steps, 2 runs (103 atoms): 927 to 2,391 s each on 16 vCPUs (AMD EPYC, Intel Xeon).", "rev-vdW-DF2 relaxation of a slab in our DFT code (96 atoms): 72 s on 16 vCPUs (Intel Xeon).", "rev-vdW-DF2 single point on a slab in our DFT code, with a search for lower electronic states, 2 runs (96 atoms): 53 to 339 s each on 16 vCPUs (AMD EPYC, Intel Xeon).", "r²SCAN+rVV10 single point on a slab in our DFT code, with a search for lower electronic states (96 atoms): 141 s on 16 vCPUs (AMD EPYC).", "optB88-vdW single point on a slab in our DFT code, with a search for lower electronic states (96 atoms): 53 s on 16 vCPUs (AMD EPYC).", "RPBE single point on a slab in our DFT code, with a search for lower electronic states (96 atoms): 125 s on 16 vCPUs (Intel Xeon).", "searches for saddles and their ends with a learned potential, and not DFT (103 atoms): 11 s on one shared H100.", "rev-vdW-DF2 single point on a slab in our DFT code, with a search for lower electronic states (103 atoms): 552 s on 32 vCPUs (Intel Xeon).", "r²SCAN+rVV10 single point on a slab in our DFT code, with a search for lower electronic states (103 atoms): 776 s on 32 vCPUs (Intel Xeon).", "optB88-vdW single point on a slab in our DFT code, with a search for lower electronic states (103 atoms): 343 s on 32 vCPUs (Intel Xeon).", "RPBE single point on a slab in our DFT code, with a search for lower electronic states (103 atoms): 151 s on 32 vCPUs (AMD EPYC).", "rev-vdW-DF2 force constants of an adsorbate by finite differences in our DFT code, 2 runs (103 atoms): 545 to 846 s each on 16 vCPUs (AMD EPYC, Intel Xeon)."]}